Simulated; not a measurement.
{"formula": "AgCd2GaSe4", "space_group": "I-42m", "property": "point defect", "of": {"defect": "interstitial H"}, "method": {"name": "HSE06 supercell at one k-point, with the atoms held where r²SCAN+rVV10 left them after a search in PBEsol, and corrected for its size", "program": "VASP 6.6.1, with our DFT code for the band gap and the permittivities, and pydefect 0.10.1 for the correction", "known_error": "Hydrogen's levels were 0.09 eV from measured ones on average in eight semiconductors."}, "notes": ["Charges from +1 to −1 were calculated, in a supercell of 48 atoms whose images lie 11.2 Å apart. There, at one mean-value k-point, away from Γ, VASP relaxed eleven defect structures with PBEsol, and then, with r²SCAN+rVV10, the best at each charge that the defect held. A relaxation stops, often at its first step in the second functional, once it is predicted to gain under 4 meV more in the first or 8 meV in the second, and that gain is counted. One that runs out of steps may have up to 50 meV left. The size correction (after Kumagai and Oba) uses a static permittivity of 10.1 to 10.2 by axis.", "Only its likeliest places were calculated, so a lower one may have been missed. Only the nearest neighbours are listed, so longer bonds may be left out.", "A shallow level's depth isn't the hybrid's own, since the model takes its mass and permittivity from the study in r²SCAN.", "The remaining notes are on the crystal's structure and ground state.", "r²SCAN+rVV10 puts Cu's and Ag's filled d levels too high, so such a compound's gap is typically 0.6 to 1.1 eV too narrow, and can close."], "structure": {"cell": {"a": 6.053, "c": 11.533}, "sites": [["Ag", "2a", 0, 0, 0], ["Cd", "4d", 0, 0.5, 0.25], ["Ga", "2b", 0, 0, 0.5], ["Se", "8i", 0.2334, 0.2334, 0.383]], "relaxed_in": "r²SCAN+rVV10", "starting_structure": "a calculated one from the Alexandria database"}, "values": {"host_band_gap_eV": 1.44, "stable_charges": [1, 0], "transition_levels": [{"charges": "+1/0", "above_valence_band_eV": 1.43, "below_conduction_band_eV": 0.01, "kind": "shallow donor"}]}, "ground_state": {"method": "r²SCAN+rVV10", "program": "our DFT code", "energy_above_hull_meV_per_atom": 2, "magnetic_order": "none"}, "notes_on_the_results": {"notes": ["VASP then ran HSE06 on two of the defect's structures and on the perfect cell, with the atoms held. Those are the states that were stable in r²SCAN or might become so, and the hybrid hasn't tested any other charge. The valence-band top is the perfect cell's highest level, moved by r²SCAN's step from its k-point to the true top, and the gap of 1.4 eV is HSE06's by our DFT code.", "As the Fermi level rises through the gap, the defect's charge goes from +1 to 0. (+1/0) is shallow: no deeper state of its electron was found, and a hydrogen-like model with a calculated band mass of 0.11 free-electron masses binds it by roughly 0.015 eV. No negative state was found to be stable in the gap (though the crossing (+1/−1) lies only 0.08 eV inside the conduction band).", "Counting from the valence-band top, the study from r²SCAN+rVV10's energies, in the same gap, has (+1/−1) at 1.35 eV.", "At a charge of +1, it has 1 Se at 1.53 Å."]}, "run_times": {"this_property": ["Our DFT code, r²SCAN single point, 2 runs (8 atoms): 9 s (75 k-points) and 14 s (200 k-points) on 4 vCPUs (AMD EPYC).", "Our DFT code, r²SCAN single point with band energies, 3 runs (8 atoms, 5×5×5 k-mesh): from 10 s (bands at 3 k-points) to 25 s (bands at 70 k-points) on 4 vCPUs (AMD EPYC), summing to 47 s.", "Our DFT code, HSE06 single point with band energies (8 atoms, 75 k-points, bands at 1 k-point): 47 s on 16 vCPUs (AMD EPYC).", "Our DFT code, r²SCAN DFPT Γ-point phonons, permittivity and Born charges with their ground state (8 atoms, 5×5×5 k-mesh, further k-points of its own for the field's response): 67 s on 16 vCPUs (AMD EPYC).", "pydefect, finite-size charge corrections, 14 runs: 2 to 3 s each on 4 vCPUs (AMD EPYC), summing to 33 s.", "Its runs, timed or not, include those on the perfect crystal, and the semilocal search for the defect's structures."]}}